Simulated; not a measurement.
{"formula": "Na2MnOsO6", "space_group": "I4/m", "property": "Bader charges", "method": {"name": "r²SCAN+U (U = 1.7 eV on Mn), with Bader's analysis of the density", "program": "our DFT code", "known_error": "In our tests on over 100 crystals, our DFT code's and VASP's mean charges of an element differed by 0.01 e in the median, and by about 0.3 e at most, in perchlorates, where our DFT code's match a calculation with all the electrons."}, "notes": ["A Bader charge is not an oxidation state: in a salt it's usually smaller, and in an alloy it also counts how the atoms share the space.", "Our own script averages the atoms' charges, and gives any maximum of the density on a bond between two like atoms of a non-metal or metalloid to those atoms.", "Electrons between the atoms, as in an electride, count as an atom's unless the density has a maximum there.", "The values leave out spin–orbit coupling.", "The remaining notes are on the crystal's structure and ground state.", "r²SCAN+U can choose the wrong magnetic order, or give one to a crystal that really has none."], "caution": "The crystal's structure or ground state is in some doubt; see the notes after the results.", "values": {"mean_charges_e": {"Na": 0.9, "Mn": 1.87, "Os": 2.78, "O": -1.07}, "mean_basin_volumes_Å3": {"Na": 7.9, "Mn": 7.7, "Os": 9.3, "O": 12.7}}, "structure": {"cell": {"a": 5.202, "c": 8.065}, "sites": [["Na", "4d", 0, 0.5, 0.25], ["Mn", "2a", 0, 0, 0], ["Os", "2b", 0, 0, 0.5], ["O", "4e", 0, 0, 0.2704], ["O", "8h", 0.1895, 0.3147, 0]], "relaxed_in": "r²SCAN+U (U = 1.7 eV on Mn)", "starting_structure": "a calculated one from the Open Quantum Materials Database"}, "ground_state": {"method": "r²SCAN+U", "program": "our DFT code", "energy_above_hull_meV_per_atom": 52, "magnetic_order": "ferromagnetic"}, "notes_on_the_results": {"notes": ["The remaining notes are on the crystal's structure and ground state.", "The crystal comes out as a metal with its U, which suits insulators: a U favours moments, and an order of charges or orbitals that would open a gap can be missed."]}, "run_times": {"this_property": ["Our DFT code, r²SCAN+U single point with Bader charges (10 atoms, 864 k-points, spin-polarised): 40 s on 16 vCPUs (Intel Xeon)."]}}